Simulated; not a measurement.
{"formula": "CrCo5Al6", "space_group": "Cmmm", "property": "plasma frequency and Fermi velocity", "method": {"name": "r²SCAN", "program": "The DFT code and BoltzTraP2 26.3.1", "known_error": "In our tests on 28 metals, its plasma frequencies missed the measured ones by 13% in the median and were mostly too high, most of all in the magnets Fe and FeSn, at 1.7 and 2.6 times the measured."}, "notes": ["BoltzTraP2 interpolated the bands from 630 irreducible k-points. The sums over the Fermi surface are at 300 K, without spin–orbit coupling. The plasma frequency is Drude's, unscreened. All electrons are taken to have one mean free path λ, which isn't calculated. Correlations that make electrons heavier are left out.", "These are the figures of the magnetic order that is given, and can change much with that order.", "The remaining notes are on the crystal's structure and ground state.", "r²SCAN puts the magnetic metals Cr, Fe and Co too low in energy beside many of their compounds, so one that has been made can seem unstable, most of all where that element is among its competing phases.", "r²SCAN can give a metal moments that are too large, or that the real one lacks, and can choose the wrong order."], "structure": {"cell": {"a": 4.081, "b": 12.257, "c": 5.684}, "sites": [["Cr", "2a", 0, 0, 0], ["Co", "2d", 0, 0, 0.5], ["Co", "4i", 0, 0.3362, 0], ["Co", "4j", 0, 0.3339, 0.5], ["Al", "4l", 0, 0.5, 0.2632], ["Al", "8n", 0, 0.1716, 0.2551]], "relaxed_in": "r²SCAN", "starting_structure": "a calculated one from the Alexandria database"}, "values": {"plasma_frequency_eV": 3.85, "rms_fermi_velocity_1e5_m_per_s": 5.52, "resistivity_times_mean_free_path_1e-16_ohm_m2": 19.5, "lowest_plasma_frequency_eV": 3.22, "highest_plasma_frequency_eV": 4.31, "resistivity_times_mean_free_path_along_best_axis_1e-16_ohm_m2": 15.6, "resistivity_times_mean_free_path_along_worst_axis_1e-16_ohm_m2": 28.3, "spin_polarisation_of_current_percent": 37}, "ground_state": {"method": "r²SCAN", "program": "dft", "energy_above_hull_meV_per_atom": 34, "magnetic_order": "ferrimagnetic"}, "notes_on_the_results": {"notes": ["The plasma frequency is 4.31 eV along a, 3.93 along b and 3.22 along c, with a root mean square of 3.85.", "The resistivity times λ is 15.6 × 10⁻¹⁶ Ω m² along a, 18.3 along b and 28.3 along c, with a harmonic mean of 19.5.", "The mean plasma frequency is 3.19 eV for the majority spin and 2.15 eV for the minority spin, which add in squares. In these sums the two spins have 0.11 and 0.11 states per eV and atom, with root-mean-square velocities of 6.34 and 4.47 × 10⁵ m/s. With one relaxation time, the current's spin polarisation is 37%, in favour of the majority spin."]}, "run_times": {"this_property": ["r²SCAN single point with band energies, 6 runs (12 atoms, 576 k-points, spin-polarised): from 16 s (bands at 102 k-points) to 29 s (bands at 320 k-points) on 16 vCPUs (AMD EPYC), summing to 2.5 min.", "BoltzTraP2, band interpolation and Boltzmann transport, 3 runs (12 atoms): from 6 s (10 bands, 102 irreducible k-points) to 8 s (10 bands, 630 irreducible k-points) on 4 vCPUs (AMD EPYC), summing to 21 s.", "Together these used 42 vCPU-minutes."]}}